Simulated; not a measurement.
{"material": "amorphous Si₅₈Li₂₈Al₁₄ oxide", "family": "silicate glasses and oxynitrides", "design": {"base": "Si", "second": "Al", "second_percent": 14, "third": "Li", "third_percent": 28, "fourth": null, "fourth_percent": 0, "nitrogen": 0}, "nominal_atomic_percent": {"Al": 5.58, "Li": 11.16, "O": 60.16, "Si": 23.11}, "method": "One cell of this glass, which learned potentials quenched from the melt and DFT then relaxed. One cell's values scatter about the glass's. Springs kept the hot anions from pairing. So fast a quench leaves more disorder than a real glass has, and the composition may really crystallise or unmix. VASP then calculated the cells in r²SCAN+rVV10 at one k-point, without spin. A cell counts as relaxed if no force is over 0.15 eV/Å. A learned potential proposes how the ions follow a strain or a field, and directions in which it slides are pinned. That can leave one cell's modulus a fifth too high. The moduli are Voigt's averages, an upper bound. Neighbours are counted within 1.32 times the cation's usual distance to its three nearest anions, and their means are over the cations. The mean bond length averages each kind of bond's median. The formation energy is from the elements' crystals and molecules, whose runs had their own cutoff and k-meshes, with no correction. The electrons' responses are plain r²SCAN's. The spectrum is of independent electrons on a finer mesh, with the empty bands raised by HSE06's shift. Tauc's line is fitted where α is 30,000 to 200,000 per cm, and no gap is given where it ends well below the cells' lowest transitions. The index is at 633 nm, from ε∞ in a finite field, with that spectrum's dispersion.", "check_against_measurements": {"summary": "Against measurements on dense films and bulk glasses of oxides and oxynitrides, this method's mean error, and its root-mean-square error in a change, were: density 1% low and 5% (45 cases); Young's modulus 18% low and 21% (29 cases); index 1% high and 3% (34 cases); dielectric constant κ 3% low and 37% (76 cases); Tauc gap 13% low and 23% (31 cases, and 1 with no value). Over amorphous materials of all sorts, they were 1% high and 2% for 50 bond lengths, and 1% high and 13% for 53 coordination numbers. No formation energy or thermal conductivity was compared.", "properties": {"density": {"bar": "met", "least_change_taken_as_resolved": "12%"}, "Young's modulus": {"bar": "missed, with an error in a change of 21% (23% among films), against a bar of 11% and 64% for predicting no change", "least_change_taken_as_resolved": "26%"}, "refractive index": {"bar": "missed, with an error in a change of 4.1% among films, against a bar of 3.5% and 19% for predicting no change", "least_change_taken_as_resolved": "7%"}, "dielectric constant κ": {"bar": "missed, with an error in a change of 37% (45% among films), against a bar of 15% and 90% for predicting no change", "least_change_taken_as_resolved": "57%"}, "Tauc gap": {"bar": "missed, with an error in a change of 23%, against a bar of 9% and 39% for predicting no change", "least_change_taken_as_resolved": "26%"}, "mean bond length": {"bar": "missed, with an error in a change of 2.7% among films, against a bar of 2% and 22% for predicting no change", "least_change_taken_as_resolved": "4%"}, "mean coordination number": {"bar": "missed, with an error in a change of 13% (15% among films), against a bar of 10% and 69% for predicting no change", "least_change_taken_as_resolved": "17%"}}}, "atoms_in_the_cell": {"Al": 6, "Li": 12, "O": 61, "Si": 23}, "density_g_per_cm3": 2.422, "youngs_modulus_gpa": 67.233, "mean_coordination": 3.927, "mean_bond_length_angstrom": 1.745, "formation_energy_ev_per_atom": -2.928, "static_dielectric_constant": 5.586, "refractive_index": 1.532, "tauc_gap_ev": 6.841, "bulk_modulus_gpa": 33.912, "shear_modulus_gpa": 28.743, "electronic_dielectric_constant": 2.32, "hse06_gap_between_levels_at_gamma_ev": 6.302, "failures": [], "structure_from_the_learned_potential": {"cubic_cell_side_angstrom": 10.858, "positions_angstrom": {"Al": [[4.203, 3.853, 3.828], [0.67, 4.111, 0.098], [5.255, 7.988, 9.399], [2.931, 10.518, 9.32], [6.799, 7.735, 2.603], [10.061, 3.781, 2.858]], "Li": [[5.797, 4.592, 1.722], [2.487, 8.205, 10.654], [8.472, 3.33, 0.873], [5.563, 4.679, 5.977], [0.753, 9.466, 2.762], [7.964, 5.305, 6.84], [4.502, 6.96, 7.018], [2.649, 3.7, 6.193], [9.146, 3.116, 6.724], [9.739, 7.407, 1.958], [1.837, 8.741, 6.887], [8.182, 5.564, 3.728]], "O": [[5.92, 3.629, 4.439], [6.313, 0.423, 9.114], [3.365, 4.007, 8.744], [1.948, 2.351, 7.468], [2.699, 7.187, 6.488], [10.234, 3.646, 1.146], [9.088, 6.905, 0.014], [7.909, 2.396, 9.921], [8.233, 3.504, 2.926], [0.408, 8.015, 10.126], [6.238, 8.827, 8.223], [3.876, 9.068, 9.631], [2.835, 2.852, 4.462], [0.123, 7.871, 3.334], [9.948, 10.185, 9.353], [7.593, 4.792, 10.623], [9.636, 7.031, 8.248], [10.249, 6.812, 5.692], [1.426, 5.743, 4.579], [2.721, 9.242, 2.449], [4.296, 0.284, 1.773], [8.085, 8.097, 6.377], [1.607, 10.206, 10.468], [3.365, 7.346, 3.99], [6.536, 1.225, 2.704], [7.858, 1.718, 4.855], [8.882, 0.152, 2.888], [6.833, 10.154, 4.363], [5.203, 8.32, 2.391], [6.463, 7.335, 10.484], [0.244, 2.701, 3.753], [4.179, 5.231, 2.661], [5.906, 4.06, 8.868], [7.215, 6.188, 1.813], [10.549, 0.938, 7.37], [7.916, 0.116, 0.393], [5.647, 10.834, 6.6], [7.202, 7.119, 4.179], [4.478, 4.936, 0.134], [0.2, 5.408, 9.86], [8.163, 10.627, 7.464], [1.965, 4.701, 1.121], [1.306, 2.824, 9.99], [10.266, 9.798, 1.035], [3.812, 5.033, 5.332], [8.061, 8.735, 1.914], [5.447, 8.442, 5.606], [1.332, 0.905, 5.403], [5.832, 1.839, 0.341], [3.17, 7.044, 1.215], [4.53, 2.866, 2.342], [2.05, 10.514, 7.697], [2.005, 0.74, 3.028], [6.303, 6.192, 6.55], [3.422, 1.326, 9.398], [8.295, 4.238, 5.392], [8.471, 4.143, 8.102], [10.017, 5.494, 3.343], [10.378, 9.191, 6.95], [4.146, 10.507, 4.37], [4.532, 6.428, 8.838]], "Si": [[3.677, 7.893, 2.537], [7.569, 0.59, 3.739], [3.366, 5.384, 1.283], [2.538, 2.611, 9.025], [5.446, 10.012, 5.213], [10.267, 6.751, 9.726], [1.578, 1.902, 4.12], [7.002, 1.125, 10.364], [7.55, 6.364, 0.235], [2.833, 6.347, 5.147], [4.581, 4.898, 9.352], [0.06, 6.542, 4.202], [9.724, 10.464, 7.777], [0.144, 9.614, 10.43], [7.483, 3.862, 9.265], [1.305, 0.925, 6.999], [3.324, 10.666, 2.949], [6.593, 10.326, 7.845], [7.511, 3.28, 4.399], [8.724, 10.131, 1.519], [5.244, 1.584, 1.813], [9.592, 7.758, 6.794], [6.757, 7.438, 5.693]]}}, "structure_relaxed_by_dft": {"cubic_cell_side_angstrom": 10.858, "positions_angstrom": {"Al": [[4.204, 3.858, 3.836], [0.674, 4.098, 0.104], [5.258, 7.988, 9.396], [2.937, 10.519, 9.329], [6.794, 7.736, 2.605], [10.058, 3.781, 2.86]], "Li": [[5.819, 4.587, 1.731], [2.482, 8.194, 10.642], [8.47, 3.326, 0.88], [5.553, 4.654, 6.009], [0.745, 9.482, 2.736], [7.968, 5.316, 6.841], [4.495, 6.958, 7.019], [2.659, 3.706, 6.21], [9.166, 3.131, 6.717], [9.736, 7.415, 1.951], [1.822, 8.738, 6.913], [8.162, 5.57, 3.69]], "O": [[5.915, 3.615, 4.455], [6.303, 0.434, 9.113], [3.371, 4.007, 8.756], [1.96, 2.351, 7.47], [2.695, 7.19, 6.485], [10.239, 3.638, 1.152], [9.09, 6.912, 0.01], [7.915, 2.395, 9.918], [8.228, 3.505, 2.927], [0.414, 8.021, 10.133], [6.242, 8.832, 8.226], [3.879, 9.066, 9.627], [2.84, 2.852, 4.467], [0.127, 7.877, 3.327], [9.944, 10.183, 9.349], [7.605, 4.791, 10.628], [9.653, 7.033, 8.25], [10.258, 6.813, 5.688], [1.43, 5.742, 4.563], [2.716, 9.243, 2.437], [4.294, 0.289, 1.759], [8.084, 8.082, 6.381], [1.609, 10.216, 10.472], [3.357, 7.355, 3.987], [6.524, 1.223, 2.715], [7.858, 1.715, 4.861], [8.877, 0.152, 2.889], [6.832, 10.145, 4.367], [5.2, 8.316, 2.379], [6.465, 7.328, 10.474], [0.242, 2.707, 3.761], [4.187, 5.238, 2.669], [5.918, 4.064, 8.87], [7.221, 6.189, 1.815], [10.552, 0.942, 7.369], [7.904, 0.107, 0.39], [5.638, 10.843, 6.598], [7.186, 7.119, 4.179], [4.498, 4.934, 0.142], [0.206, 5.404, 9.879], [8.158, 10.637, 7.46], [1.981, 4.676, 1.117], [1.299, 2.816, 9.986], [10.26, 9.796, 1.034], [3.814, 5.039, 5.33], [8.056, 8.731, 1.912], [5.438, 8.44, 5.615], [1.338, 0.903, 5.402], [5.843, 1.858, 0.349], [3.158, 7.036, 1.212], [4.526, 2.875, 2.347], [2.048, 10.518, 7.709], [2.004, 0.749, 3.02], [6.296, 6.186, 6.559], [3.433, 1.326, 9.405], [8.301, 4.245, 5.388], [8.494, 4.153, 8.107], [10.014, 5.495, 3.335], [10.374, 9.196, 6.944], [4.142, 10.507, 4.36], [4.534, 6.428, 8.845]], "Si": [[3.671, 7.891, 2.53], [7.564, 0.586, 3.744], [3.375, 5.376, 1.285], [2.543, 2.609, 9.032], [5.439, 10.01, 5.213], [10.279, 6.752, 9.731], [1.58, 1.906, 4.12], [7.0, 1.13, 10.364], [7.555, 6.364, 0.235], [2.831, 6.35, 5.141], [4.591, 4.898, 9.358], [0.06, 6.543, 4.194], [9.72, 10.47, 7.774], [0.143, 9.623, 10.43], [7.497, 3.863, 9.266], [1.309, 0.927, 7.001], [3.321, 10.668, 2.936], [6.587, 10.335, 7.845], [7.509, 3.278, 4.404], [8.717, 10.131, 1.518], [5.242, 1.592, 1.814], [9.597, 7.755, 6.792], [6.749, 7.434, 5.698]]}}, "run_times": ["melt and quench on the learned potential PET-MAD-S 1.6 (with VASP's single points, to correct its pressure), 6 runs (98 to 102 atoms): 2,990 to 7,103 s each on 4 vCPUs (AMD EPYC, Intel Xeon).", "r²SCAN+rVV10 relaxation in VASP, 6 runs (98 to 102 atoms): 203 to 361 s each on 16 vCPUs (AMD EPYC, Intel Xeon).", "r²SCAN response to a field in VASP, 4 runs (98 to 102 atoms): 625 to 1,299 s each on 16 vCPUs (AMD EPYC, Intel Xeon).", "r²SCAN+rVV10 force constants in VASP, 4 runs (98 to 102 atoms): 407 to 617 s each on 16 vCPUs (AMD EPYC, Intel Xeon).", "r²SCAN+rVV10 elastic constants in VASP, 6 runs (98 to 102 atoms): 549 to 1,214 s each on 16 vCPUs (AMD EPYC, Intel Xeon).", "HSE06 levels in VASP, 4 runs (98 to 102 atoms): 110 to 142 s each on 16 vCPUs (AMD EPYC, Intel Xeon).", "r²SCAN optical spectrum in VASP, 4 runs (98 to 102 atoms): 435 to 763 s each on 16 vCPUs (AMD EPYC, Intel Xeon).", "r²SCAN response to a field in VASP (again, by damped steps, as the Born charges had missed their sum rule) (99 atoms): 1,650 s on 16 vCPUs (AMD EPYC)."]}